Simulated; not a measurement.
{"material": "amorphous Ge₃₇Te₆₃", "family": "infrared chalcogenide glasses", "design": {"base": "Ge", "second": "Te", "second_percent": 63, "third": null, "third_percent": 0, "fourth": null, "fourth_percent": 0}, "nominal_atomic_percent": {"Ge": 37.0, "Te": 63.0}, "method": "One cell of this glass, which learned potentials quenched from the melt and DFT then relaxed. One cell's values scatter about the glass's. The melts were cooled under a load, which was chosen to bring six trial glasses near their measured densities. So fast a quench leaves more disorder than a real glass has, and the composition may really crystallise or unmix. VASP then calculated the cells in r²SCAN+rVV10 at one k-point, without spin. A cell counts as relaxed if no force is over 0.15 eV/Å. A learned potential proposes how the ions follow a strain or a field, and directions in which it slides are pinned. That can leave one cell's modulus a fifth too high. The moduli are Voigt's averages, an upper bound. Neighbours are counted within 0.4 Å of the sum of their covalent radii but not across four-membered rings, and their means are over the atoms. The mean bond length averages each kind of bond's median. The formation energy is from the elements' crystals and molecules, whose runs had their own cutoff and k-meshes, with no correction. The electrons' responses are plain r²SCAN's. The spectrum is of independent electrons on a finer mesh, with the empty bands raised by HSE06's shift. Tauc's line is fitted where α is 100,000 to 400,000 per cm. The index is at 1550 nm, from that spectrum alone. The index leaves out the defects' absorption, below the Tauc gap or under 0.25 eV in r²SCAN. A nearly gapless cell's index can be a fifth from the others'.", "check_against_measurements": {"summary": "Against measurements on chalcogenide films and glasses, this method's mean error, and its root-mean-square error in a change, were: density 3% low and 4% (32 cases, and 1 with no value); Young's modulus 14% low and 20% (32 cases); index 7% high and 11% (18 cases); dielectric constant κ 4% high and 24% (8 cases, and 2 with no value); Tauc gap 22% low and 29% (27 cases). Over amorphous materials of all sorts, they were 1% high and 2% for 50 bond lengths, and 1% high and 13% for 53 coordination numbers. Between like materials the Tauc gap did no better than predicting no change. There were too few cases to judge dielectric constant κ. No formation energy or thermal conductivity was compared.", "properties": {"density": {"bar": "met", "least_change_taken_as_resolved": "10%"}, "Young's modulus": {"bar": "missed, with an error in a change of 20%, against a bar of 13% and 44% for predicting no change", "least_change_taken_as_resolved": "22%"}, "refractive index": {"bar": "missed, with an error in a change of 11%, against a bar of 3.5% and 22% for predicting no change", "least_change_taken_as_resolved": "13%"}, "mean bond length": {"bar": "missed, with an error in a change of 2.7% among films, against a bar of 2% and 22% for predicting no change", "least_change_taken_as_resolved": "4%"}, "mean coordination number": {"bar": "missed, with an error in a change of 13% (15% among films), against a bar of 10% and 69% for predicting no change", "least_change_taken_as_resolved": "17%"}}, "failed": {"Tauc gap, between like materials": "an error in a change of 29%, against a bar of 9% and 24% for predicting no change"}}, "atoms_in_the_cell": {"Ge": 37, "Te": 63}, "density_g_per_cm3": 5.337, "youngs_modulus_gpa": 20.614, "mean_coordination": 2.74, "mean_bond_length_angstrom": 2.661, "formation_energy_ev_per_atom": 0.059, "static_dielectric_constant": 24.765, "refractive_index": 4.467, "tauc_gap_ev": 0.476, "bulk_modulus_gpa": 18.267, "shear_modulus_gpa": 7.856, "electronic_dielectric_constant": 14.881, "hse06_gap_between_levels_at_gamma_ev": 0.896, "failures": [], "structure_from_the_learned_potential": {"cubic_cell_side_angstrom": 14.755, "positions_angstrom": {"Ge": [[4.049, 13.554, 5.893], [1.796, 7.368, 9.149], [0.997, 8.169, 3.414], [12.351, 4.056, 1.893], [10.744, 3.38, 5.732], [8.076, 0.984, 13.614], [0.108, 2.85, 11.869], [7.147, 9.839, 5.525], [9.995, 11.126, 7.782], [11.31, 11.534, 10.954], [12.589, 0.424, 12.026], [5.446, 6.034, 9.69], [5.499, 2.333, 3.142], [3.041, 0.442, 8.584], [9.233, 7.053, 5.415], [2.809, 12.78, 11.664], [13.782, 11.221, 4.325], [2.612, 10.317, 11.542], [10.22, 5.835, 9.251], [7.442, 9.466, 9.639], [3.885, 5.518, 2.576], [2.722, 9.169, 0.49], [10.802, 12.105, 14.165], [13.385, 0.448, 3.4], [5.735, 12.023, 13.854], [8.202, 3.867, 12.038], [3.068, 2.722, 9.542], [11.577, 5.9, 11.535], [14.64, 5.763, 9.311], [7.475, 10.569, 0.257], [9.247, 14.53, 6.232], [11.893, 7.656, 2.44], [1.357, 2.867, 2.219], [5.237, 7.495, 7.611], [5.54, 4.1, 14.483], [10.925, 8.649, 13.487], [8.548, 2.149, 8.751]], "Te": [[9.253, 1.54, 4.252], [13.33, 1.799, 5.606], [5.314, 13.447, 11.435], [12.089, 12.944, 3.344], [0.96, 3.611, 8.21], [12.142, 8.94, 11.213], [10.455, 5.042, 3.547], [4.795, 7.841, 14.036], [8.783, 3.291, 14.581], [1.546, 9.964, 9.183], [10.501, 3.341, 10.89], [11.488, 1.476, 1.875], [6.4, 4.874, 2.27], [12.399, 8.986, 4.901], [0.991, 9.295, 13.21], [7.172, 8.262, 1.517], [0.144, 8.024, 5.87], [6.461, 7.007, 5.342], [3.212, 3.54, 4.165], [10.037, 14.35, 12.497], [3.279, 6.502, 11.086], [13.161, 13.087, 0.378], [5.236, 9.881, 12.083], [8.998, 12.355, 1.468], [2.319, 0.732, 6.11], [2.037, 13.697, 13.966], [8.649, 4.511, 7.336], [13.635, 12.745, 12.265], [2.861, 6.67, 6.88], [5.58, 11.012, 3.502], [0.553, 10.518, 2.353], [10.713, 0.577, 8.166], [12.29, 9.733, 0.62], [9.179, 12.024, 5.464], [13.565, 1.758, 9.884], [6.567, 1.833, 11.627], [6.841, 14.483, 0.838], [10.569, 6.134, 13.984], [14.355, 5.459, 11.923], [14.196, 3.962, 3.911], [4.559, 1.698, 0.672], [5.335, 3.647, 8.63], [9.182, 9.017, 3.467], [1.087, 0.2, 2.658], [8.752, 9.973, 12.816], [2.685, 2.438, 12.081], [2.977, 5.268, 0.188], [5.2, 13.747, 8.339], [12.432, 11.544, 8.415], [2.77, 11.411, 5.183], [9.419, 8.538, 7.84], [7.093, 1.225, 6.444], [3.573, 11.886, 0.678], [1.283, 13.706, 9.806], [5.374, 10.055, 7.944], [3.599, 7.933, 3.517], [8.383, 12.026, 9.58], [13.765, 1.794, 13.954], [7.439, 6.334, 11.414], [5.882, 13.735, 4.042], [12.51, 5.638, 7.784], [14.447, 6.537, 1.865], [0.318, 12.301, 6.282]]}}, "structure_relaxed_by_dft": {"cubic_cell_side_angstrom": 14.944, "positions_angstrom": {"Ge": [[4.114, 13.632, 5.87], [1.993, 7.266, 9.113], [1.165, 8.382, 3.394], [12.272, 4.297, 2.222], [10.478, 3.467, 5.65], [8.138, 1.027, 13.758], [14.875, 3.038, 12.092], [7.306, 9.871, 5.65], [10.162, 11.465, 8.008], [11.032, 11.725, 11.287], [12.649, 0.648, 12.429], [5.599, 5.999, 9.755], [5.443, 2.474, 2.896], [3.111, 0.385, 8.621], [9.621, 6.978, 5.544], [2.723, 12.808, 11.699], [14.149, 11.466, 4.366], [2.615, 10.32, 11.546], [10.465, 5.778, 9.375], [7.757, 9.436, 9.784], [3.713, 5.559, 2.246], [2.858, 9.523, 0.426], [11.044, 12.144, 14.688], [13.566, 0.522, 3.522], [6.041, 12.088, 13.617], [8.281, 3.92, 12.149], [3.08, 2.666, 9.662], [11.882, 6.523, 11.473], [0.021, 5.707, 9.244], [7.511, 10.555, 0.589], [9.204, 14.801, 6.391], [12.206, 7.771, 2.617], [0.995, 3.1, 2.225], [5.513, 7.495, 7.686], [5.254, 3.973, 14.416], [10.985, 8.787, 13.934], [8.681, 2.238, 8.984]], "Te": [[9.027, 1.532, 4.342], [13.414, 1.837, 5.746], [5.131, 13.724, 11.637], [12.309, 13.163, 3.557], [0.935, 3.414, 8.311], [12.405, 9.171, 11.71], [9.894, 5.003, 3.44], [4.987, 8.249, 14.285], [8.86, 3.368, 14.668], [1.519, 9.812, 9.222], [10.491, 3.404, 10.825], [11.684, 1.644, 2.018], [6.234, 5.003, 1.911], [12.84, 9.169, 4.994], [1.107, 9.393, 13.358], [8.543, 8.191, 1.535], [0.376, 8.139, 5.894], [6.83, 7.095, 5.378], [3.098, 3.653, 3.955], [10.22, 14.507, 12.905], [3.45, 6.528, 11.134], [13.302, 13.366, 0.572], [5.233, 9.841, 12.07], [9.123, 12.578, 1.595], [2.472, 0.719, 6.095], [1.791, 13.482, 14.049], [8.552, 4.443, 7.356], [13.848, 13.282, 12.689], [3.158, 6.689, 6.838], [5.672, 10.89, 3.621], [0.717, 10.776, 2.344], [10.785, 0.731, 8.188], [12.546, 9.803, 0.819], [9.183, 12.299, 5.739], [13.636, 1.752, 10.183], [6.677, 1.87, 11.718], [6.865, 14.606, 0.676], [10.836, 6.203, 13.913], [14.617, 5.695, 11.867], [14.162, 4.103, 4.245], [4.498, 1.502, 0.52], [5.371, 3.594, 8.719], [9.555, 9.218, 3.875], [1.043, 0.404, 2.638], [8.859, 10.121, 13.185], [2.5, 2.459, 12.207], [2.706, 4.995, 14.88], [5.328, 13.918, 8.262], [12.463, 12.111, 8.889], [2.869, 11.373, 5.54], [9.817, 8.872, 7.976], [6.916, 1.087, 6.438], [3.896, 12.116, 0.381], [1.309, 13.751, 9.726], [5.575, 10.054, 8.166], [3.742, 7.938, 3.304], [8.504, 12.1, 9.947], [13.596, 2.319, 14.26], [7.503, 6.365, 11.563], [6.035, 13.616, 4.084], [12.743, 5.682, 7.861], [14.714, 6.667, 2.027], [0.413, 12.315, 6.496]]}}, "run_times": ["melt and quench on a learned NEP in LAMMPS, and an anneal on PET-MAD-S 1.6, 6 runs (100 atoms): 1,169 to 1,877 s each on 4 vCPUs (AMD EPYC).", "r²SCAN+rVV10 relaxation in VASP, 6 runs (100 atoms): 411 to 1,979 s each on 16 vCPUs (AMD EPYC, Intel Xeon).", "r²SCAN response to a field in VASP, 3 runs (100 atoms): 2,071 to 3,984 s each on 16 vCPUs (AMD EPYC, Intel Xeon).", "r²SCAN+rVV10 force constants in VASP, 3 runs (100 atoms): 583 to 818 s each on 16 vCPUs (AMD EPYC).", "r²SCAN+rVV10 elastic constants in VASP, 6 runs (100 atoms): 784 to 2,289 s each on 16 vCPUs (AMD EPYC, Intel Xeon).", "HSE06 levels in VASP, 4 runs (100 atoms): 196 to 401 s each on 16 vCPUs (AMD EPYC, Intel Xeon).", "r²SCAN optical spectrum in VASP, 4 runs (100 atoms): 448 to 882 s each on 16 vCPUs (AMD EPYC, Intel Xeon).", "r²SCAN response to a field in VASP, with no result: 59 s on 16 vCPUs (Intel Xeon)."]}